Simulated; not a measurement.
{"property": "XPS core-level shifts at a defect", "host": "crystalline InGaZnO₄, with Ga and Zn ordered in rows", "formula": "InGaZnO4", "space_group": "P2/m", "defect": "Al on a site of Ga next to a vacancy of O", "symbol": "Al_Ga–v_O(+2)", "charge": 2, "series": ["Core-level shifts of Al in crystalline InGaZnO₄, with Ga and Zn ordered in rows", "Core-level shifts of the host's atoms around a guest on a site of Ga next to a vacancy of O in crystalline InGaZnO₄, with Ga and Zn ordered in rows"], "method": "Every value is calculated by DFT, and not measured, in the plane-wave PAW program VASP 6.6.1. The cell has 168 sites, on a lattice from r²SCAN in our DFT code, with one mean-value k-point, a cutoff of 410 eV, a finer grid for the density than usual and the PAW files Al_GW, Ga_d_GW, In_d, O and Zn. The start is the lowest state of this charge in an earlier search of many sites, shapes and spins, in r²SCAN and HSE06. Its relaxation is in the meta-GGA r²SCAN, as a closed shell. That state's bonds, charges and core levels are used to choose at most three atoms, within 5.5 Å of the defect. On that structure, r²SCAN, the screened hybrid HSE06 and the GGA PBEsol give each one's binding energy as the difference of two total energies (ΔSCF), without and with a whole core hole. Its electron leaves the cell, the valence electrons relax, and the atoms and the other core electrons are held. The hole has no spin, and there is no spin–orbit coupling. Such an energy holds a constant of the PAW file, so only its shift is given, from a reference in the same supercell. Our own code aligns each cell with the perfect one by its far atoms' core levels, and takes out the potential of a charged defect's images, as Kumagai and Oba's point charges (Phys. Rev. B 89, 195205) in the crystal's calculated static permittivity. Bader charges are from critic2, with the smooth valence density summed in the whole density's basins, so they can differ from all-electron ones. The warm-ups start from neutral atoms' density, which in a charged cell draws a harmless warning from VASP's mixer (BRMIX).", "definitions": "A positive shift is to a higher binding energy. It's that between two peaks of one sample, with one Fermi level, in the limit of few defects. A defect that moves the Fermi level also moves all the peaks together, which isn't counted. A charged defect's own potential is counted, with no screening by free carriers or by a nearby defect of the other sign. The initial-state part is from the Kohn–Sham core level in the ground state, and the screening part is the rest, which is negative where the electrons screen the hole better than at the reference. The final state is the one that an SCF with a closed shell reached, and there are no satellites, widths or intensities. Few atoms lie beside a dilute defect, so a shift doesn't show that its peak could be seen. A small v is a vacancy.", "lab_check": "This method missed its lab check, whose mark was a mean miss of 25%. On 36 shifts of a host's atom with one or two known bonds changed, r²SCAN's mean miss was 0.63 eV, or 56% of the measured shifts' mean size (59% in HSE06 and 52% in PBEsol). Of the 34 that were measured at 0.3 eV or more, it gave 33 the right sign and 1 almost no shift, but it gave the smaller shift of Si–H in silicon the wrong sign. All are lines of O, C, Si, Ge or As, so no metal's line was checked, and none was measured at a lone defect in a bulk crystal. They are of the same bond at a surface, at an interface or in a film, where its strain, screening and charge differ. Our shift was too large in 13 of the 14 where our defect was charged (mostly O–H), and too small in 15 of the 22 where it was neutral. On 6 shifts between two forms of a guest, mostly in heavily doped or implanted samples, r²SCAN's mean miss was 2.55 eV (89%), with every sign right. Most of that miss is from two shifts in SiO₂ between forms of opposite charge, which it made about 2.5 times too large.", "known_error": "In our tests in r²SCAN, a cell about twice as large moved 35 shifts at 16 charged defects by a mean 0.02 eV (1.5% of their mean size) and at most 0.08, and 12 shifts at 6 neutral ones by a mean 0.04 eV (6%) and at most 0.15, at a deep defect in silicon. A cutoff of 600 eV with harder PAW files for the light elements moved 20 shifts by a mean 0.01 eV (0.7%). Like atoms' core levels in the perfect cells differ by up to 0.04 eV, and mostly by under 0.01, so a shift of under 0.1 eV means little. Searching 61 defects again, with three times the random moves, found a lower state at 7 of their 183 stable charges (4%).", "notes": ["In our tests on a few gas molecules, the frozen core of this PAW file for Al put two Al 2p shifts a mean 0.15 eV (12%) off all-electron ΔSCF's in PySCF."], "lines": [{"line": "Al 2p", "atom": "Al1", "which": "the defect's own Al", "neighbours_in_r²SCAN": "4 O at 1.73 to 1.81 Å", "Bader_charge_in_r²SCAN_e": 2.47, "against": "the line of Al_Ga(0) in the same crystal", "shift_eV": {"r²SCAN": 0.36, "HSE06": 0.39, "PBEsol": 0.37}, "agreement_between_methods": "The three methods agree on the sign. They span 0.03 eV, or 8% of their mean size.", "parts_in_r²SCAN_eV": {"initial_state": 0.3, "screening": 0.06}, "alignment_and_images_included_in_r²SCAN_eV": 0.49, "reference_sites_in_r²SCAN": [{"neighbours": "5 O at 1.80 to 2.08 Å", "Bader_charge_e": 2.5}]}, {"line": "O 1s", "atom": "O2", "which": "the O whose bonds the defect changes most, or one of several such, which is on or near a site of its own, 1.7 Å from the nearest part of the defect", "neighbours_in_r²SCAN": "1 Al at 1.73 Å and 2 Zn at 1.99 Å", "Bader_charge_in_r²SCAN_e": -1.47, "against": "the line of O on the same kind of site in the perfect crystal", "shift_eV": {"r²SCAN": 0.4, "HSE06": 0.41, "PBEsol": 0.34}, "shift_from_the_mean_line_of_all_its_sites_eV": {"r²SCAN": 0.48, "HSE06": 0.47, "PBEsol": 0.43}, "agreement_between_methods": "The three methods agree on the sign. They span 0.07 eV, or 18% of their mean size.", "parts_in_r²SCAN_eV": {"initial_state": 0.25, "screening": 0.15}, "alignment_and_images_included_in_r²SCAN_eV": 0.48, "reference_sites_in_r²SCAN": [{"is_this_atom's": true, "share": 0.25, "neighbours": "2 Ga at 1.88 to 2.15 Å and 2 Zn at 1.97 to 1.98 Å", "Bader_charge_e": -1.3, "shift_from_the_mean_eV": 0.07}, {"share": 0.25, "neighbours": "2 Ga at 1.89 to 1.90 Å and 2 Zn at 1.99 to 2.34 Å", "Bader_charge_e": -1.3, "shift_from_the_mean_eV": 0.27}, {"share": 0.25, "neighbours": "1 Zn at 1.98 Å and 3 In at 2.15 to 2.17 Å", "Bader_charge_e": -1.28, "shift_from_the_mean_eV": -0.24}, {"share": 0.25, "neighbours": "1 Ga at 1.94 Å and 3 In at 2.21 to 2.23 Å", "Bader_charge_e": -1.3, "shift_from_the_mean_eV": -0.1}]}, {"line": "In 3d", "atom": "In7", "which": "the In whose bonds the defect changes most, or one of several such, which is on or near a site of its own, 2.4 Å from the nearest part of the defect", "neighbours_in_r²SCAN": "5 O at 2.10 to 2.20 Å", "Bader_charge_in_r²SCAN_e": 1.88, "against": "the line of In on the same kind of site in the perfect crystal", "shift_eV": {"r²SCAN": 0.93, "HSE06": 0.99, "PBEsol": 0.9}, "shift_from_the_mean_line_of_all_its_sites_eV": {"r²SCAN": 0.95, "HSE06": 1.01, "PBEsol": 0.92}, "agreement_between_methods": "The three methods agree on the sign. They span 0.09 eV, or 10% of their mean size.", "parts_in_r²SCAN_eV": {"initial_state": 0.99, "screening": -0.06}, "alignment_and_images_included_in_r²SCAN_eV": 0.47, "reference_sites_in_r²SCAN": [{"share": 0.5, "neighbours": "6 O at 2.17 to 2.23 Å", "Bader_charge_e": 1.94, "shift_from_the_mean_eV": -0.03}, {"is_this_atom's": true, "share": 0.5, "neighbours": "6 O at 2.15 to 2.21 Å", "Bader_charge_e": 1.94, "shift_from_the_mean_eV": 0.03}]}], "structure_in_r²SCAN": {"shape": "One Al lies 0.37 Å from a 5-fold site of Ga, with 4 O at 1.73 to 1.81 Å. A 4-fold site of O is empty, 2.31 Å from the Al. The empty site of O is of kind 4 of 4, which has 1 Ga at 1.94 Å and 3 In at 2.21 to 2.23 Å in the perfect crystal.", "largest_force_eV_per_Å": 0.04, "triplet_above_the_closed_shell_at_this_structure_and_k_point_eV": 2.4, "nearest_and_most_shifted_atoms": {"columns": "atom, x, y and z (Å from the defect's middle), Bader charge (e), and initial-state shift (eV; Al 2p, Ga 2p, In 3d, O 1s and Zn 2p) from its own site in the perfect crystal, or for one of the defect's own atoms from its reference", "rows": ["Al1 0.005 0.006 -1.154 +2.47 +0.30", "O2 1.421 0.823 -0.577 -1.47 +0.25", "O3 0.018 -1.728 -0.827 -1.45 +0.53", "O4 -1.490 0.888 -0.837 -1.45 +0.52", "O5 0.082 0.048 -2.960 -1.43 +1.33", "In6 1.807 1.043 2.322 +1.89 +0.90", "In7 -1.789 1.015 2.442 +1.88 +0.99", "In8 -0.018 -2.075 2.466 +1.88 +0.97", "O9 1.556 -0.890 3.198 -1.26 +0.96", "O10 0.008 1.795 3.196 -1.26 +1.02", "O11 -1.625 -0.938 3.350 -1.28 +0.90", "Zn12 -1.706 0.928 -3.463 +1.31 +0.88", "Ga13 1.650 0.955 -3.503 +1.89 +0.89", "Zn14 -0.044 -1.941 -3.465 +1.31 +0.88", "Ga15 1.606 -2.802 -0.745 +1.94 +0.54", "Ga16 -1.627 2.801 -0.755 +1.94 +0.55"]}, "references": {"Al_Ga(0)": "One Al lies on a 5-fold site of Ga, with 5 O at 1.80 to 2.08 Å."}, "primitive_cell_Å": ["6.6346 0.0248 0.0275", "-1.6479 2.8543 0.0000", "1.6985 0.9806 8.6074"], "supercell_matrix": [[-2, -3, 1], [0, 3, -1], [-1, -3, -1]], "nearest_image_Å": 13.2}, "run_times": ["r²SCAN relaxation in VASP, with core levels and a triplet's single point, 2 runs (167 to 168 atoms): 1,897 to 3,347 s each on 16 vCPUs (AMD EPYC).", "r²SCAN relaxation of the perfect cell in VASP, with core levels (168 atoms): 1,183 s on 16 vCPUs (AMD EPYC).", "r²SCAN single point in VASP, and its Bader charges in critic2, 3 runs (167 to 168 atoms): 760 to 1,972 s each on 16 vCPUs (AMD EPYC).", "r²SCAN single points without a core hole and with each, in VASP, from a semilocal warm-up, 4 runs (167 to 168 atoms): 2,372 to 4,280 s each on 16 vCPUs (AMD EPYC).", "HSE06 single point without a core hole, in VASP, from a semilocal warm-up, 3 runs (167 to 168 atoms): 2,556 to 4,202 s each on 16 vCPUs (AMD EPYC).", "HSE06 single point with a core hole, in VASP, from a semilocal warm-up, 10 runs (167 to 168 atoms): 2,734 to 3,925 s each on 16 vCPUs (AMD EPYC, Intel Xeon).", "PBEsol single points without a core hole and with each, in VASP, from a semilocal warm-up, 4 runs (167 to 168 atoms): 609 to 3,202 s each on 16 vCPUs (AMD EPYC).", "PBEsol single point without a core hole, in VASP, from a semilocal warm-up (168 atoms): 293 s on 16 vCPUs (AMD EPYC)."]}